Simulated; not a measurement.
{"material": "amorphous SiO₂/largely crystalline HfO₂ with an oxide layer of 50% Dy and 50% In, at 3.6×10¹⁴ cations/cm²", "family": "thinner and thicker dipole layers between amorphous silica and largely crystalline hafnia", "design": {"dopant": "Dy", "codopant": "In", "share": 50, "cations": 4}, "added_cations_1e14_per_cm2": {"Dy": 1.81, "In": 1.81}, "method": "Learned potentials made this structure. NEP89 quenched the two films, and PET-MAD relaxed them, and then, with every mass set to 25 u, melted the middle of the stack at 5000 K, held it at 3200 K for 4.5 ps, cooled it to 1400 K in 9 ps and then to 100 K, and relaxed it. r²SCAN in our DFT code at 500 eV (PAW, Γ point, dipole correction) then relaxed it for up to 12 steps, towards 0.12 eV/Å. Atoms tagged 0 stayed where the potentials put them, and those tagged 2 moved as one body. The undoped stacks' and crystalline oxides' values were calculated beforehand in our DFT code, with the same PAW files. A threshold shift is the vacuum step of a blank, which is the same stack with a layer of HfO₂, less this stack's. The learned potential is poor for open 4f shells, so it melted Y in place of Dy, and only the DFT relaxation tells the two apart. There Dy is trivalent, with its 4f electrons held in the core, so their levels are left out of the gap. The blank's layer has as many cations as this one. What HSE06 adds to the blank is taken from a blank with eight. No cell was tested for whether bonds still join the silica to the hafnia.", "check_against_measurements": "At this dose the method failed its check. With La, Al and Y, mean shifts from the blank were 0.165 V off, where predicting no shift gives 0.166, though the three came out in the measured order. From the stack with no layer, which wasn't the check's zero, they were 0.05 V off. The measured values were interpolated or scaled from other doses, and the other elements and quantities are unchecked at this one. Measured with Dy alone, in other stacks: about −0.25 V from a 1 nm cap, of which an unknown share reached the interface (Van Elshocht et al., Journal of Vacuum Science and Technology B 27, 209, 2009). No measured shift was compared for In.", "limits": "There is no silicon channel, gate metal or fixed charge, and the layer was put at the interface by hand. The potentials have no explicit long-range electrostatics. PET-MAD's energies favour large dipoles more than r²SCAN's do, so it probably exaggerates differences between layers. The slab's free faces can set its gap. The melt's height is fixed by an assumed volume for each oxide, which the added thickness mostly repeats.", "note": "This is one small glass. Its step scatters from glass to glass by 0.6 to 1.2 V, depending on the layer, so only the mean of many is a prediction. A state's shares are as our DFT code divides it among the atoms, and another division would give other shares.", "caution": "Some of these results are doubtful; see the notes after them.", "zero_of_the_shifts": "The blank only adds HfO₂ to HfO₂, which should shift nothing, yet its vacuum step lies 0.21 ± 0.05 V from that of the stack with no layer, for an unknown cause. So the zero of these shifts is unsure by about that much, and those from the blank were mostly more negative than the measured ones. This layer's mean shift is negative from the blank and positive from the stack with no layer, so the calculation doesn't show which way it moves a threshold.", "threshold_shift_of_all_cells_V": {"mean": -0.118, "standard_error": 0.064, "cells": 128, "mean_from_the_stack_with_no_layer": 0.095}, "r2SCAN": {"vacuum_step_hafnia_less_silica_eV": -0.429, "slab_gap_eV": 3.542, "highest_filled_state_shares": {"Si": 0.0, "O": 0.95, "Hf": 0.05, "Dy": 0.0, "In": 0.0}, "lowest_empty_state_shares": {"Si": 0.04, "O": 0.55, "Hf": 0.1, "Dy": 0.02, "In": 0.28}, "threshold_shift_V": -1.391, "largest_force_left_eV_per_angstrom": 0.114, "dopants": {"Dy": {"effective_coordination_number": 5.12, "oxygen_bond_angstrom": 2.287, "share_of_its_oxygens_on_Si": 0.42, "share_of_its_oxygens_on_Hf": 0.75}, "In": {"effective_coordination_number": 4.77, "oxygen_bond_angstrom": 2.133, "share_of_its_oxygens_on_Si": 0.56, "share_of_its_oxygens_on_Hf": 0.67}}, "Si_O_Si_bridges": 41, "oxygens_on_one_Si": 14, "O_O_bonds": 0}, "structure_from_the_learned_potentials": {"cell_angstrom": [10.5, 10.5, 28.0], "elements": "Si Si Si O O O O O Si O O O O O O O O O Si O Si O O O Si O O O O O Si O Si O O Si Si O Si Si Si O O O Si O O O Si O O Si O Si Si O O O O O O O O Si O O O Si Si O Si Si Hf O O Hf Hf O Hf O O O O O O Hf O Hf O Hf Hf O O Hf Hf O O O O Hf O O Hf O O O O Hf Hf Hf O Hf O O O O O Hf O O O O O Hf O Hf Hf O Hf O O O Hf O Hf O O O O O Hf O O O Dy O O O O O In O In Dy", "tags": "1010001100100101101101001010101101011000111101100110110100011001010110001221222122211212222212121222111211211122111121211121212211112222212111211111111111", "positions_angstrom": [[6.082, 9.385, 10.701], [5.356, 6.507, 5.998], [5.562, 1.601, 9.278], [4.18, 5.397, 5.837], [1.628, 4.806, 5.765], [1.114, 8.47, 7.932], [5.048, 2.53, 10.457], [5.014, 4.293, 12.479], [8.049, 5.33, 6.21], [6.78, 2.412, 8.662], [0.112, 3.472, 15.138], [6.089, 2.103, 6.146], [2.906, 4.525, 8.061], [2.82, 3.128, 11.476], [0.042, 10.028, 6.133], [7.832, 3.703, 11.79], [5.022, 9.432, 11.877], [6.75, 5.894, 5.404], [3.06, 5.557, 9.321], [7.708, 9.326, 11.209], [1.043, 8.726, 6.34], [5.663, 8.098, 9.805], [2.514, 9.02, 5.78], [9.442, 9.755, 8.466], [0.242, 1.595, 9.723], [4.476, 9.098, 7.684], [6.107, 0.2, 9.809], [7.927, 3.803, 6.718], [1.282, 0.786, 10.704], [8.487, 1.21, 6.915], [1.435, 3.892, 11.142], [10.032, 9.906, 12.216], [0.017, 8.71, 9.09], [8.931, 6.068, 12.564], [3.513, 2.834, 6.124], [1.353, 3.506, 14.083], [8.156, 5.209, 11.415], [0.571, 7.324, 5.679], [4.574, 1.642, 6.497], [4.758, 7.742, 8.518], [4.352, 2.904, 11.831], [0.694, 3.832, 12.589], [9.267, 1.114, 10.317], [4.794, 1.866, 12.953], [0.358, 5.767, 6.118], [0.537, 3.142, 10.027], [0.933, 8.826, 10.398], [5.62, 6.753, 7.58], [9.351, 6.058, 8.644], [1.845, 5.304, 10.396], [8.823, 5.16, 9.907], [4.083, 9.208, 6.103], [4.411, 5.43, 10.255], [1.399, 7.216, 15.595], [9.804, 0.37, 7.337], [9.611, 7.438, 9.411], [4.896, 7.964, 5.379], [0.142, 5.61, 7.739], [4.504, 1.344, 8.102], [6.709, 6.111, 11.43], [8.259, 6.67, 16.608], [0.369, 1.413, 8.042], [4.37, 0.25, 5.679], [5.157, 5.722, 11.657], [9.456, 5.36, 5.383], [2.26, 9.512, 12.597], [3.315, 7.041, 8.684], [1.096, 9.904, 11.579], [8.727, 0.2, 11.551], [8.207, 6.273, 7.53], [3.06, 4.377, 6.438], [7.349, 2.369, 7.126], [4.542, 7.035, 18.161], [9.872, 5.288, 22.565], [6.376, 8.094, 22.621], [8.125, 0.358, 18.436], [1.126, 9.246, 22.19], [9.874, 0.038, 22.566], [8.123, 3.995, 22.194], [6.364, 1.202, 19.009], [1.124, 7.776, 20.799], [1.122, 5.251, 20.607], [2.873, 5.288, 22.561], [0.937, 8.505, 16.519], [9.543, 4.481, 17.42], [2.874, 1.412, 21.091], [2.277, 2.192, 14.287], [8.126, 9.245, 22.194], [6.371, 2.845, 22.621], [6.373, 1.409, 21.096], [1.123, 3.996, 22.189], [8.121, 2.524, 20.808], [6.765, 4.195, 17.917], [2.875, 6.662, 21.091], [8.054, 5.607, 18.419], [4.632, 0.001, 20.608], [4.087, 8.933, 17.938], [2.875, 8.098, 22.616], [4.629, 5.252, 20.609], [4.624, 3.995, 22.191], [1.552, 5.969, 16.592], [4.622, 6.283, 16.36], [4.619, 0.282, 18.427], [8.125, 7.775, 20.805], [2.812, 6.428, 18.949], [6.394, 6.767, 18.927], [8.123, 5.248, 20.611], [3.978, 8.72, 13.412], [9.365, 8.308, 16.418], [6.548, 2.877, 16.541], [4.626, 7.776, 20.803], [9.872, 1.409, 21.094], [1.334, 3.46, 18.131], [0.875, 0.92, 16.672], [2.878, 0.933, 18.949], [6.18, 8.357, 14.018], [8.123, 10.499, 20.611], [4.105, 1.693, 14.883], [6.373, 5.286, 22.568], [9.424, 9.328, 18.092], [4.386, 10.121, 14.805], [2.348, 4.767, 14.308], [1.122, 0.001, 20.607], [10.393, 2.477, 17.212], [9.877, 8.097, 22.617], [6.529, 9.932, 15.246], [4.628, 9.246, 22.192], [1.122, 2.524, 20.8], [1.055, 5.341, 18.426], [9.914, 1.32, 18.936], [4.832, 3.641, 15.226], [9.905, 6.466, 18.985], [6.375, 6.659, 21.095], [4.624, 2.526, 20.802], [9.873, 6.66, 21.093], [6.374, 0.036, 22.57], [2.875, 0.038, 22.56], [8.26, 1.815, 16.998], [2.872, 2.848, 22.615], [10.365, 6.968, 14.899], [4.104, 5.455, 14.668], [6.411, 1.406, 14.89], [9.874, 2.847, 22.618], [7.595, 3.898, 15.027], [1.131, 10.149, 18.301], [4.444, 6.646, 12.818], [2.727, 7.452, 14.67], [4.796, 1.575, 16.843], [8.486, 9.264, 14.919], [6.815, 9.76, 17.172], [7.159, 2.666, 13.357], [7.906, 0.888, 12.694], [9.283, 5.115, 15.364], [8.183, 8.003, 13.083]]}, "structure_after_r2SCAN": {"cell_angstrom": [10.5, 10.5, 28.0], "elements": "Si Si Si O O O O O Si O O O O O O O O O Si O Si O O O Si O O O O O Si O Si O O Si Si O Si Si Si O O O Si O O O Si O O Si O Si Si O O O O O O O O Si O O O Si Si O Si Si Hf O O Hf Hf O Hf O O O O O O Hf O Hf O Hf Hf O O Hf Hf O O O O Hf O O Hf O O O O Hf Hf Hf O Hf O O O O O Hf O O O O O Hf O Hf Hf O Hf O O O Hf O Hf O O O O O Hf O O O Dy O O O O O In O In Dy", "tags": "1010001100100101101101001010101101011000111101100110110100011001010110001221222122211212222212121222111211211122111121211121212211112222212111211111111111", "positions_angstrom": [[6.101, 9.4, 10.67], [5.356, 6.507, 5.998], [5.57, 1.586, 9.268], [4.18, 5.397, 5.837], [1.628, 4.806, 5.765], [1.114, 8.47, 7.932], [5.007, 2.522, 10.406], [4.955, 4.303, 12.388], [8.049, 5.33, 6.21], [6.78, 2.412, 8.662], [-0.086, 3.708, 14.877], [6.089, 2.103, 6.146], [2.906, 4.525, 8.061], [2.734, 3.251, 11.289], [0.042, 10.028, 6.133], [7.823, 3.665, 11.703], [4.959, 9.553, 11.75], [6.75, 5.894, 5.404], [3.03, 5.575, 9.293], [7.709, 9.336, 11.217], [1.043, 8.726, 6.34], [5.676, 8.095, 9.795], [2.514, 9.02, 5.78], [9.442, 9.755, 8.466], [0.182, 1.649, 9.693], [4.476, 9.098, 7.684], [6.186, 0.196, 9.743], [7.927, 3.803, 6.718], [1.225, 0.887, 10.691], [8.487, 1.21, 6.915], [1.333, 3.988, 10.974], [9.999, 9.982, 12.216], [0.017, 8.71, 9.09], [8.744, 6.012, 12.722], [3.513, 2.834, 6.124], [1.185, 3.691, 13.86], [8.113, 5.198, 11.419], [0.571, 7.324, 5.679], [4.574, 1.642, 6.497], [4.758, 7.742, 8.518], [4.233, 2.953, 11.719], [0.525, 3.942, 12.364], [9.213, 1.158, 10.3], [4.571, 1.878, 12.83], [0.358, 5.767, 6.118], [0.464, 3.214, 9.862], [0.902, 8.902, 10.404], [5.62, 6.753, 7.58], [9.351, 6.058, 8.644], [1.749, 5.418, 10.29], [8.876, 5.199, 9.953], [4.083, 9.208, 6.103], [4.37, 5.417, 10.206], [1.26, 7.476, 15.298], [9.804, 0.37, 7.337], [9.618, 7.441, 9.4], [4.896, 7.964, 5.379], [0.142, 5.61, 7.739], [4.504, 1.344, 8.102], [6.686, 6.05, 11.288], [8.03, 6.821, 16.213], [0.369, 1.413, 8.042], [4.37, 0.25, 5.679], [5.146, 5.731, 11.58], [9.456, 5.36, 5.383], [2.256, 9.678, 12.549], [3.315, 7.041, 8.684], [1.063, 10.01, 11.564], [8.674, 0.239, 11.535], [8.207, 6.273, 7.53], [3.06, 4.377, 6.438], [7.349, 2.369, 7.126], [4.364, 7.329, 17.882], [9.711, 5.706, 22.206], [6.215, 8.513, 22.262], [7.98, 0.693, 18.133], [0.965, 9.664, 21.831], [9.713, 0.456, 22.208], [7.962, 4.414, 21.835], [6.222, 1.656, 18.63], [0.963, 8.194, 20.44], [0.962, 5.67, 20.248], [2.712, 5.706, 22.202], [0.877, 8.721, 16.321], [9.391, 4.755, 17.172], [2.713, 1.831, 20.732], [2.077, 2.367, 14.064], [7.965, 9.663, 21.835], [6.21, 3.264, 22.263], [6.212, 1.827, 20.737], [0.962, 4.414, 21.83], [7.961, 2.943, 20.449], [6.526, 4.47, 17.683], [2.714, 7.08, 20.732], [7.834, 5.849, 18.072], [4.471, 0.42, 20.25], [3.833, 9.204, 17.673], [2.714, 8.516, 22.258], [4.468, 5.671, 20.25], [4.463, 4.414, 21.832], [1.376, 6.186, 16.242], [4.465, 6.53, 16.11], [4.502, 0.523, 18.149], [7.964, 8.193, 20.446], [2.611, 6.756, 18.608], [6.263, 7.127, 18.582], [7.962, 5.667, 20.252], [3.971, 8.84, 13.313], [9.349, 8.344, 16.492], [6.297, 3.046, 16.408], [4.466, 8.195, 20.444], [9.711, 1.828, 20.735], [1.226, 3.776, 17.79], [0.789, 1.232, 16.372], [2.753, 1.249, 18.621], [6.223, 8.533, 13.861], [7.962, 10.918, 20.252], [3.867, 1.803, 14.722], [6.212, 5.704, 22.209], [9.304, 9.692, 17.884], [4.308, 10.23, 14.695], [2.184, 4.951, 14.007], [0.961, 0.42, 20.248], [10.268, 2.773, 16.908], [9.716, 8.516, 22.258], [6.475, 10.108, 15.1], [4.467, 9.664, 21.833], [0.961, 2.943, 20.441], [0.874, 5.636, 18.083], [9.758, 1.696, 18.618], [4.588, 3.772, 15.052], [9.711, 6.965, 18.471], [6.214, 7.078, 20.736], [4.464, 2.945, 20.443], [9.712, 7.079, 20.734], [6.214, 0.454, 22.211], [2.714, 0.457, 22.201], [8.123, 2.081, 16.667], [2.711, 3.266, 22.256], [10.224, 7.3, 14.615], [3.943, 5.571, 14.492], [6.206, 1.564, 14.763], [9.713, 3.266, 22.26], [7.312, 4.07, 14.851], [1.066, 10.458, 17.991], [4.463, 6.714, 12.702], [2.601, 7.634, 14.398], [4.535, 1.837, 16.637], [8.427, 9.422, 15.06], [6.484, 10.086, 17.063], [7.026, 2.726, 13.257], [7.831, 0.902, 12.69], [9.008, 5.292, 14.972], [8.347, 8.152, 13.234]]}, "notes_on_the_results": {"known_limit": "Where our DFT code holds a lanthanide's 4f shell in the core, it uses pslibrary's PAW files with an added f projector. That projector was set by agreement with VASP, so a repeat in VASP isn't wholly independent. "}, "run_times": ["melt and quench of 2 cells with the learned potential PET-MAD, 64 runs (154 atoms): 1,740 to 5,097 s each on 4 vCPUs (AMD EPYC, Intel Xeon).", "r²SCAN relaxation in our DFT code, 128 runs (154 atoms): 79 to 1,364 s each on 16 vCPUs (AMD EPYC, Intel Xeon).", "HSE06 single point in our DFT code, 4 runs (154 atoms): 399 to 471 s each on 16 vCPUs (AMD EPYC)."]}